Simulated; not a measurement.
{"property": "capture of carriers at a defect's level", "host": "α-quartz SiO₂", "formula": "SiO2", "space_group": "P3_221", "defect": "As on a site of Si next to a vacancy of Si", "symbol": "As_Si–v_Si", "level": "(0/-1)", "method": "Every value is calculated by DFT, and not measured, in our plane-wave PAW DFT code. Each is under its method's name: the screened hybrid HSE06; DD-r²SCAN, which is r²SCAN with a share of 1/ε∞ = 0.417 of unscreened exact exchange; the middle-range hybrid HISS; or plain r²SCAN, whose gap is too narrow. The cell has 144 sites, on r²SCAN's lattice, with one mean-value k-point and smooth cutoffs centred on 510 eV (HSE06 and HISS) and 540 eV (DD-r²SCAN and r²SCAN). Each charge's start came from a search of many sites, shapes and spins in r²SCAN and HSE06, on an earlier build. HSE06 relaxed those starts. To find two states that a downhill path joins, one charge's structure is then given the other charge and relaxed. Each method relaxed both states at those spins, and followed each along the line through the minima, with closed shells kept unpolarised. Lower electronic states were searched for at both minima's structures, and not at the other points. The points take a looser SCF tolerance than the default, which moved a test's energy by under 0.2 meV. Where the carrier leaves its orbital on the defect, the difference of the two curves is extended as a straight line. Levels have Kumagai and Oba's correction (Phys. Rev. B 89, 195205), and count from that method's own band edges. The ions beyond the cell are added, as a second vibration that a point charge displaces, to the relaxation energies, Huang–Rhys factors, light, barriers and cross-sections. Cross-sections follow Alkauskas, Yan and Van de Walle (Phys. Rev. B 90, 075202), on each method's anharmonic curves. All take HSE06's electron–phonon coupling with the bands within 26 meV of the edge, uncorrected for the cell's charge, and a point charge's Sommerfeld factor at HSE06's harmonic mean mass. That analysis is by our own code. There is no spin–orbit coupling, dispersion term, vibrational entropy or narrowing of the gap by vibrations.", "lab_check": {"result": "This kind missed most of the marks that were set before it was compared with measurements. Only its levels passed. The figures are HSE06's, mostly for Si, Ge and GaN, and no gate oxide or silicon nitride was checked.", "levels": "Passed in HSE06 and DD-r²SCAN, and missed in the other two. 55 of 57 were found, and missed by 0.13 eV on average (10% of the gap), and by up to 0.67. DD-r²SCAN's missed by 0.13, HISS's by 0.18 and r²SCAN's by 0.28. Differences within a host missed by 0.14 eV, which is 90% of their mean size, though those over 0.2 eV had the right sign in 93% of pairs. The only three in oxides (Ga₂O₃ and ZnO) were all about 0.4 eV too shallow (34 to 71% of their depth). HSE06's gaps of GaN and AlN are 8% too narrow, and the other hybrids' 5 to 16% too wide. Oxides' gaps may be further off.", "relaxation_energies": "Missed. 20 were too large by 0.17 eV on average (53% of the measured mean), as an offset and not a factor, and the other hybrids' were larger still. In GaN about 0.07 eV of that comes from how the measured ones are defined. Changes within a host were good to 28%, and those over 0.1 eV had the right sign in 96% of pairs. Ten phonon energies were 37% too low, largely as they leave out the ions beyond the cell.", "light": "Missed. All 16 energies were too low, by 0.45 eV on average (17%; DD-r²SCAN's missed by 12% and HISS's by 11%) and by up to 1.3 in ZnO, though changes over 0.2 eV within a host all had the right sign. Ten widths in GaN were within 11% on average, but their order was unreliable.", "cross_sections": "Missed badly. 30 of 44 got a value. The 16 that release under three times their relaxation energy were off by a median factor of 10, and by up to 10⁵. The other 14 were off by a median factor of about 6,000, and by up to 10¹⁰ or more, nearly all too low, as were all 7 at attractive centres.", "barriers": "Missed. The cross-sections' own had a value for only 11, which missed by 0.02 eV on average, or as much as their size. Of the 16 classical barriers on the curves, 8 were under 0.1 eV, and the rest were 0.12 to 2.3 eV. So a high barrier or a small cross-section here doesn't show that the real capture is slow."}, "known_error": "A random sample, of 69 levels of 25 defects, was repeated in HSE06 in a cell about twice as large, at one k-point. In gaps over 2 eV the levels moved by 0.3% of the gap on average, the relaxation energies by 1.5% of their mean and the barriers by 5% of theirs. In narrower gaps those were 1.3%, 7% and 27%, the last mostly in a few cases. Cross-sections typically moved under twofold, but at worst by over 10⁵ (in Ge). By the later, fuller set of those repeats, about one in nine distances between the minima, and one in seven Huang–Rhys factors, moved by 10% or more. Searching 26 crossings in all coordinates changed their barriers by about 20% of their mean, and lowered 5 by over 0.1 eV. In a small cell, VASP's HSE06 repeated 172 sums of the two relaxation energies to 0.3% of their mean in the wider gaps, and to 0.5% in the narrower. In one more it ended in another electronic state, and was 55% higher. A barrier that rests on an extended curve is rough. Searching 61 defects again, with three times the random moves, found a lower state at 7 of their 183 stable charges (4%).", "definitions": "Q is the mass-weighted distance along the straight line from the higher charge's minimum (x = 0) to the lower's (x = 1). A charge's relaxation energy is its energy at the other's structure above its own minimum. Its phonon energy is from the cell's curvature along Q about that minimum, and its Huang–Rhys factor counts the phonons in its relaxation. A barrier on the curves is the least classical energy at which the two states meet, with the carrier at its band's edge. Tunnelling or a crossing off the line can make a real activation energy far lower, and a repulsive centre's field adds to it. Marcus's is (released − λ)²/4λ, for the mean relaxation energy λ, where the two are within twofold. A capture is inverted if it releases more than the final charge's relaxation energy. Light's energies are vertical ones, between the level and that band's edge. They're given where they lie in the gap and both charges keep the carrier on the defect, and don't show that it glows. A width is at half height, for a Gaussian. It takes one vibration along the line for all those in the cell, and so is narrower than they would give wherever soft and stiff ones both take part. A cross-section is for direct capture by many phonons alone, into one final structure, and is the coefficient over √(3kT/m), with the density-of-states mass. It leaves out capture through excited or hydrogen-like states, other vibrations, Auger capture and light, so a real one can be far larger. The carrier is taken to be in its band, though many oxides trap holes by themselves. A host's atom between the sites, with an empty site beside it, has sometimes just swung aside by about 1 Å, with its bonds whole. A small v is a vacancy.", "notes_with_values_in_HSE06_unless_they_name_another_method": ["Some of these results are doubtful; see the notes after them."], "band_gap_eV": {"HSE06": 7.82, "DD-r²SCAN": 10.58, "HISS": 8.97, "r²SCAN": 6.61}, "level_above_valence_band_eV": {"HSE06": 2.04, "DD-r²SCAN": 3.64, "HISS": 2.6, "r²SCAN": 2.11}, "distance_between_the_minima_u½Å": {"HSE06": 2.05, "DD-r²SCAN": 2.07, "HISS": 2.06, "r²SCAN": 7.96}, "longest_move_of_an_atom_Å": {"HSE06": 0.17, "DD-r²SCAN": 0.17, "HISS": 0.17, "r²SCAN": 0.67}, "part_of_each_relaxation_energy_from_ions_beyond_the_cell_eV": 0.33, "states": [{"charge": 0, "net_spin_μB": 1, "structure_in_HSE06": "One O lies between the sites, with 2 Si at 1.60 to 1.63 Å. One Si lies between the sites, with 4 O at 1.60 to 1.64 Å. One O lies between the sites, with 2 Si at 1.60 to 1.63 Å. One O lies between the sites, with 1 O at 1.30 Å and 1 Si at 1.86 Å. One O lies between the sites, with 2 Si at 1.59 to 1.81 Å. One As lies on a 4-fold site of Si, with 4 O at 1.60 to 1.72 Å. One O lies between the sites, with 2 Si at 1.58 to 1.65 Å. A 4-fold site of Si is empty, 1.73 Å from the Si and 2.47 Å from the O. A 2-fold site of O is empty, 1.74 Å from the Si and 1.16 Å from the O. A 2-fold site of O is empty, 6.47 Å from the O, 2.66 Å from the Si and 1.55 Å from the O. A 2-fold site of O is empty, 1.70 Å from the O, 6.29 Å from the Si and 6.35 Å from the O. A 2-fold site of O is empty, 1.07 Å from the O. A 4-fold site of Si is empty, 5.66 Å from the O, 2.74 Å from the Si and 2.42 Å from the O. A 2-fold site of O is empty, 4.11 Å from the O, 4.13 Å from the Si and 3.86 Å from the O.", "relaxation_energy_eV": {"HSE06": 1.1, "DD-r²SCAN": 1.62, "HISS": 1.53, "r²SCAN": 1.42}, "phonon_energy_meV": {"HSE06": 48, "DD-r²SCAN": 52, "HISS": 52, "r²SCAN": 20}, "Huang_Rhys_factor": {"HSE06": 19.0, "DD-r²SCAN": 27.0, "HISS": 26.0, "r²SCAN": 56.0}}, {"charge": -1, "net_spin_μB": 0, "structure_in_HSE06": "One O lies between the sites, with 2 Si at 1.61 to 1.62 Å. One Si lies between the sites, with 4 O at 1.60 to 1.63 Å. One O lies between the sites, with 2 Si at 1.60 to 1.63 Å. One O lies between the sites, with 1 O at 1.44 Å and 1 Si at 1.67 Å. One O lies between the sites, with 2 Si at 1.58 to 1.80 Å. One As lies on a 4-fold site of Si, with 4 O at 1.60 to 1.71 Å. One O lies between the sites, with 2 Si at 1.62 Å. A 4-fold site of Si is empty, 1.72 Å from the Si and 2.47 Å from the O. A 2-fold site of O is empty, 1.72 Å from the Si and 1.15 Å from the O. A 2-fold site of O is empty, 6.44 Å from the O, 2.65 Å from the Si and 1.55 Å from the O. A 2-fold site of O is empty, 1.66 Å from the O, 6.30 Å from the Si and 6.36 Å from the O. A 2-fold site of O is empty, 1.11 Å from the O. A 4-fold site of Si is empty, 5.63 Å from the O, 2.74 Å from the Si and 2.44 Å from the O. A 2-fold site of O is empty, 4.08 Å from the O, 4.14 Å from the Si and 3.87 Å from the O.", "relaxation_energy_eV": {"HSE06": 1.86, "DD-r²SCAN": 2.05, "HISS": 2.0, "r²SCAN": 1.83}, "phonon_energy_meV": {"HSE06": 59, "DD-r²SCAN": 62, "HISS": 62, "r²SCAN": 33}, "Huang_Rhys_factor": {"HSE06": 29.0, "DD-r²SCAN": 30.0, "HISS": 30.0, "r²SCAN": 48.0}}], "electron_capture": {"reaction": "As_Si–v_Si(0) + e⁻ → As_Si–v_Si(-1)", "centre": "neutral", "energy_released_eV": {"HSE06": 5.78, "DD-r²SCAN": 6.95, "HISS": 6.38, "r²SCAN": 4.5}, "barrier_on_the_curves_eV": {"DD-r²SCAN": "over 2.5", "r²SCAN": "over 2.5"}, "Marcus's_barrier_eV": {"HSE06": "over 2.5", "DD-r²SCAN": "over 2.5", "HISS": "over 2.5", "r²SCAN": 1.27}, "emitted_light_eV": {"HSE06": 3.92, "DD-r²SCAN": 4.9, "HISS": 4.38, "r²SCAN": 2.67}, "its_width_at_0_K_eV": {"HSE06": 0.84, "DD-r²SCAN": 0.87, "HISS": 0.86, "r²SCAN": 0.52}, "absorbed_light_that_frees_the_carrier_eV": {"HSE06": 6.88, "DD-r²SCAN": 8.57, "HISS": 7.91, "r²SCAN": 5.93}, "doubts_on_the_cross_section": "In HSE06 the capture releases over three times its relaxation energy, where one vibration gives far too little, and other routes usually take over.", "direct_multiphonon_cross_section_at_300_K_cm²": {"HSE06": "under 1e-24", "DD-r²SCAN": "under 1e-24", "HISS": "under 1e-24"}, "in_HSE06": {"coupling_eV_per_u½Å": 0.0015, "coupling_taken_at": "As_Si–v_Si(-1)", "Sommerfeld_factor_at_300_K": 1.0}}, "hole_capture": {"reaction": "As_Si–v_Si(-1) + h⁺ → As_Si–v_Si(0)", "centre": "attractive", "energy_released_eV": {"HSE06": 2.04, "DD-r²SCAN": 3.64, "HISS": 2.6, "r²SCAN": 2.11}, "barrier_rests_on_an_extended_curve_in": "HSE06, DD-r²SCAN and HISS", "barrier_on_the_curves_eV": {"HSE06": "0.2 to 0.5, by where the extension begins", "r²SCAN": "not found, as the level stops moving"}, "Marcus's_barrier_eV": {"HSE06": 0.05, "DD-r²SCAN": 0.44, "HISS": 0.1, "r²SCAN": 0.03}, "emitted_light_eV": {"HSE06": 0.94, "DD-r²SCAN": 2.01, "HISS": 1.07, "r²SCAN": 0.68}, "its_width_at_0_K_eV": {"HSE06": 0.53}, "absorbed_light_that_frees_the_carrier_eV": {"HSE06": 3.9, "DD-r²SCAN": 5.68, "HISS": 4.6, "r²SCAN": 3.94}, "no_cross_section": "No usable electron–phonon coupling was obtained."}, "agreement_between_methods": {"the_level_lies": {"in the gap's lower half": "HSE06, DD-r²SCAN, HISS and r²SCAN"}, "the_lower_barrier_on_the_curves_is": {"the hole's": "DD-r²SCAN and HISS"}, "the_electron's_capture_is": {"inverted": "HSE06, DD-r²SCAN, HISS and r²SCAN"}, "the_hole's_capture_is": {"inverted": "HSE06, DD-r²SCAN, HISS and r²SCAN"}, "range_of_λ_among_the_hybrids_as_percent_of_its_mean": 21}, "atoms_in_HSE06": {"orbital_that_takes_the_carrier": "By Löwdin's projections at x = 0.5 and one k-point, which can make like atoms differ, it has 40% on O1 (mostly p) and 36% on O6 (mostly p), and 2% on the half of the atoms that is furthest from the defect.", "bonds_and_near_distances_that_change_most_Å_from_0_to_-1": ["Si4–O1 1.865 → 1.675", "Si6–O6 1.872 → 1.684", "O6–O1 1.303 → 1.437", "O6–O2 3.749 → 3.869", "O6–O9 3.073 → 3.014", "O9–O2 4.104 → 4.161", "O12–Si6 1.588 → 1.626", "Si4–O4 1.583 → 1.616", "Si4–O10 1.585 → 1.616"], "columns": "atom | place at x = 0, in Å from the defect's middle | move to x = 1, in Å | moments at x = 0 and 1, in μB | Bader charges likewise", "about_those_places": "The cell is periodic, and some of these atoms lie nearer to each other, or to the defect's middle, by their images in the next cell than by these places."}, "curves_in_HSE06": {"columns": "x | Q in u½Å | the cell's energy in eV above its own minimum, of As_Si–v_Si(0) | of As_Si–v_Si(-1). Brackets mark a point that the curve leaves out, as one charge's electrons are changing their state there or before it, and a dash one that wasn't obtained.", "points": ["-1.47 | -3.02 | 2.607 | 8.154", "-1.09 | -2.23 | 1.403 | 5.971", "-0.71 | -1.46 | 0.601 | 4.157", "-0.35 | -0.72 | 0.147 | 2.692", "0.00 | 0.00 | 0.000 | 1.528", "0.25 | 0.51 | 0.072 | 0.886", "0.50 | 1.03 | 0.266 | 0.407", "0.75 | 1.54 | 0.512 | 0.105", "1.00 | 2.05 | 0.766 | 0.000", "1.29 | 2.65 | (1.083) | 0.154", "1.57 | 3.22 | (1.578) | 0.617", "1.84 | 3.78 | – | 1.418", "2.12 | 4.35 | – | 2.621"]}, "host_crystal": {"primitive_cell_Å": ["4.9192 0.0000 0.0000", "-2.4596 4.2602 0.0000", "0.0000 0.0000 5.4160"], "supercell_matrix": [[-2, 1, 0], [-2, -3, 0], [2, 1, 2]], "nearest_image_Å": 13, "means_over_directions_in_r²SCAN": {"optical_permittivity": 2.4, "static_permittivity": 4.5, "mean_longitudinal_optical_phonon_meV": 124}, "masses_of_one_band_and_valley_in_HSE06": {"electron": {"density_of_states": 0.49, "harmonic_mean": 0.49}, "hole": {"density_of_states": 4.2, "harmonic_mean": 3.0}}}, "notes_on_the_results": {"notes_with_values_in_HSE06_unless_they_name_another_method": ["This As_Si–v_Si(0) lies 1.24 eV above the lowest that was found at that charge, and so is metastable. The level between the two charges' lowest states is at 3.28 eV from the valence band's edge.", "In DD-r²SCAN, HISS and r²SCAN the carrier changes its orbital on the defect between the minima. The curves keep to one orbital, so barriers beyond that change are less sure.", "In r²SCAN an atom ended over 0.25 Å from its start, so the values are for another structure than HSE06's.", "In r²SCAN the level stops moving along the line before it reaches the valence band. An excited state, which an extended curve may follow, or other motions could still take it there, so this doesn't show that holes are captured slowly.", "In r²SCAN an atom moves by over 0.6 Å, so one straight vibration describes the change only roughly.", "A level that involves a strongly relaxed state can depend on the cell. "]}, "run_times": ["HSE06 relaxation and search for lower electronic states in our DFT code, 4 runs (143 atoms): 18 to 29 s each on one H100.", "HSE06 in our DFT code: both charges' relaxations, the points of both curves, and the searches for lower electronic states (143 atoms): 145 s on one H100.", "HSE06 relaxation of the perfect supercell, and band edges in the primitive cell, in our DFT code (144 atoms): 15 s on one H200.", "HSE06 electron–phonon couplings with the band edges in our DFT code (143 atoms): 102 s on one H100.", "DD-r²SCAN in our DFT code: both charges' relaxations, the points of both curves, and the searches for lower electronic states (143 atoms): 294 s on one H100.", "DD-r²SCAN relaxation of the perfect supercell, and band edges in the primitive cell, in our DFT code (144 atoms): 14 s on one H200.", "HISS in our DFT code: both charges' relaxations, the points of both curves, and the searches for lower electronic states (143 atoms): 237 s on one H100.", "HISS relaxation of the perfect supercell, and band edges in the primitive cell, in our DFT code (144 atoms): 24 s on one H200.", "r²SCAN in our DFT code: both charges' relaxations, the points of both curves, and the searches for lower electronic states (143 atoms): 896 s on 32 vCPUs (AMD EPYC 9755).", "r²SCAN relaxation of the perfect supercell, and band edges in the primitive cell, in our DFT code (144 atoms): 10 s on 32 vCPUs (AMD EPYC)."]}